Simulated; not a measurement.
{"formula": "Ti4RhPd3", "space_group": "P4/mmm", "property": "magnetic ordering temperature, exchange couplings and magnons", "method": {"name": "r²SCAN linear response, with a classical Monte Carlo", "program": "The DFT code and UppASD 6.0.2"}, "notes": ["The spins are turned slightly, with all the electrons free to relax, and the energy is mapped on E = −Σ J e·e over pairs of unit vectors, so a positive J favours parallel spins.", "The Curie–Weiss temperature is much rougher than an ordering temperature, and can have the wrong sign where couplings compete.", "A coupling's neighbours are the number of such pairs that an atom of its first site has, on average.", "An element's sites are numbered as they come in the structure.", "The remaining notes are on the crystal's structure and ground state.", "r²SCAN can give a metal moments that are too large, or that the real one lacks, and can choose the wrong order."], "caution": "Some of these results are doubtful; see the notes after them.", "structure": {"cell": {"a": 2.859, "c": 14.962}, "sites": [["Ti", "2g", 0, 0, 0.1172], ["Ti", "2g", 0, 0, 0.3733], ["Rh", "1c", 0.5, 0.5, 0], ["Pd", "1d", 0.5, 0.5, 0.5], ["Pd", "2h", 0.5, 0.5, 0.2452]], "relaxed_in": "r²SCAN", "starting_structure": "a calculated one from the Alexandria database"}, "values": {"neel_temperature_K": 120, "mean_field_temperature_K": 266, "curie_weiss_temperature_K": 193, "model_keeps_the_order": true, "magnon_bandwidth_meV": 487, "fastest_magnon_speed_km_per_s": 12, "mean_spins_with_what_they_induce_μB": {"Ti1": 0.58, "Ti2": 0.82}, "chief_couplings": [{"pair": "Ti1–Ti1", "distance_Å": 2.86, "neighbours": 4, "spins": "parallel", "J_meV": 17.7}, {"pair": "Ti1–Ti1", "distance_Å": 3.51, "neighbours": 1, "spins": "opposed", "J_meV": -3.7}, {"pair": "Ti1–Ti1", "distance_Å": 4.04, "neighbours": 4, "spins": "parallel", "J_meV": -2.0}, {"pair": "Ti1–Ti1", "distance_Å": 4.52, "neighbours": 4, "spins": "opposed", "J_meV": 1.4}, {"pair": "Ti2–Ti2", "distance_Å": 2.86, "neighbours": 4, "spins": "parallel", "J_meV": 24.3}, {"pair": "Ti2–Ti2", "distance_Å": 3.79, "neighbours": 1, "spins": "opposed", "J_meV": -4.5}, {"pair": "Ti2–Ti2", "distance_Å": 4.04, "neighbours": 4, "spins": "parallel", "J_meV": -5.0}, {"pair": "Ti2–Ti2", "distance_Å": 5.72, "neighbours": 4, "spins": "parallel", "J_meV": -3.5}, {"pair": "Ti1–Ti2", "distance_Å": 3.83, "neighbours": 1, "spins": "opposed", "J_meV": -2.5}, {"pair": "Ti1–Ti2", "distance_Å": 4.78, "neighbours": 4, "spins": "opposed", "J_meV": 0.9}]}, "ground_state": {"method": "r²SCAN", "program": "dft", "energy_above_hull_meV_per_atom": 31, "magnetic_order": "antiferromagnetic"}, "notes_on_the_results": {"notes": ["In this calculation it is a metal.", "All of one atom's couplings add up to: Ti1 +59.7, Ti2 +70.7 meV. In such a sum each counts as positive where it favours this order. The model fades them out between 12 and 24 Å, and each sum is of the faded ones, though the chief couplings are given whole. In the model, parallel spins lie 9.0 meV per spin above this order, with the structure held.", "In the model this order is stable against every small turn, so no spiral, canting or other order lies lower.", "Moments this small change their size as they turn, which the model leaves out, so the temperatures may be wrong by a factor of two or more. Couplings that oppose this order cancel 44% of those that favour it. The Monte Carlo's figure is sensitive to errors in that share.", "The magnons are from linear spin-wave theory without anisotropy. The higher magnons would be broadened by the electrons' spin flips. The model holds these small moments at a fixed size, so its magnons may be far off.", "The response is on a k-mesh of 784 points, with a smearing of 0.1 eV.", "A metal's distant couplings converge slowly. In our test on 142 metals of up to 16 atoms, by the force theorem, a k-mesh 1.5 times as fine, with the couplings faded out by 36 Å, changed the mean-field temperature by a median 1%. It changed those stiffnesses and magnon speeds that we would give as values by a median 3%, and one in ten by over 14%, and it reversed the order's stability against small turns in 9 of the metals."]}, "run_times": {"this_property": ["r²SCAN single point (8 atoms, 128 k-points, spin-polarised, light settings): 12 s on 4 vCPUs (AMD EPYC).", "r²SCAN single point with exchange couplings (8 atoms, 784 k-points, spin-polarised): 8.0 min on 16 vCPUs (Intel Xeon).", "UppASD, classical Heisenberg Monte Carlo temperature scan with the model's ground state and spin waves (4 spins and 3,816 couplings per cell, supercells of some thousands of spins): 9.9 min on 4 vCPUs (AMD EPYC).", "Together these used 2.8 vCPU-hours."]}}